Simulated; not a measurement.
{"fragment": "Rh(CO)", "formula": "RhCO", "face": "Rh(211)", "about": "Part of a network of reactions for the thermal atomic layer deposition of Rh on itself. The slab was cut from the crystal at rev-vdW-DF2's lattice (a = 3.811 Å), and is 8.4 Å thick, with its lowest 50% of atoms held. It has (111) terraces three atoms wide, between (100) steps. In rev-vdW-DF2's tests of this slab with Cl, CO and an adatom, a finer k-mesh than the energies' moved an energy of adsorption by up to 0.02 eV (1.3%), a wider cell (where the site was the same) by 0.006 eV (0.4%), and more held layers by 0.03 eV (1.7%), where the percentages are of those energies' mean size. The clean slab has no moment in rev-vdW-DF2, but r²SCAN+rVV10 has a magnetic state that is 2 meV an atom lower, which isn't used.", "method": "Plane-wave PAW DFT. rev-vdW-DF2 made the structures and vibrations, from starts that learned potentials proposed, and r²SCAN+rVV10, optB88-vdW and RPBE are single points on those structures. optB88-vdW is close kin to rev-vdW-DF2, so their agreement shows little, and RPBE has no dispersion, so it binds large fragments too weakly. A star marks what is adsorbed. Each fragment is alone in its cell on a clean face, where a film that grows is crowded and rough. Energies are electronic, with no zero-point energy unless they say so. The slab is Rh72, with its lowest 36 atoms held, in a cell of 1.07 nm² by 25 Å, with a dipole correction. Its k-mesh is 2×2 shifted for structures and 3×3 for energies, which are extrapolated from a Gaussian smearing of 0.2 eV. Each energy had a search for lower electronic states. rev-vdW-DF2's also tested for a magnet, and the other methods have spin only where it found one. Free molecules and solids were relaxed in rev-vdW-DF2 too, in cells and meshes of their own, and each method has one cutoff for them and the slab. Atoms count as bonded within 1.22 times the sum of their covalent radii plus 0.1 Å, and hollows of different stacking aren't told apart. Wavenumbers are with the slab held still, so by the reduced mass the stretch of a bond to one of its atoms is too low, by up to about half where that atom is much the lighter.", "search": "The learned potential PET-MAD relaxed 112 starts, which were made by docking it at random sites. It then tried 64 changes to the lowest. Another learned potential relaxed 144 more starts. DFT relaxed 5 of the proposed structures.", "known_errors": ["Against 9 binding energies of H, O and small molecules on Ru, Rh and Ir, derived from measurements, the mean absolute error was 0.33 eV (29% of the mean size) in rev-vdW-DF2, 0.49 (43%) in r²SCAN+rVV10, 0.33 (29%) in optB88-vdW and 0.29 (25%) in RPBE. In rev-vdW-DF2, all of them were too strong. RPBE's error is mostly that of NH₃ and two alkanes, which it binds too weakly or not at all. In rev-vdW-DF2, 7 differences between them of over 0.2 eV (0.61 on average) were 25% off, and 100% had the right sign. So rev-vdW-DF2 missed our pass mark (0.2 eV and 25%, with differences under 50% off and 85% right in sign). Trends between faces are barely tested. No measured case had a halogen, a precursor or a large ligand, or was on Mo or a compound.", "In all 26 whole reactions that were checked against tabulated enthalpies (of metal halides, carbonyls and RuO₄), all four methods put the way from the gaseous precursor to the film too far uphill, by a mean 1.6 to 1.9 eV a molecule (47% to 57% of the mean size). Their spread doesn't show this error, and how it's shared among the steps is unknown.", "A random 75 early fragments were searched again, about three times as hard and from another seed. In rev-vdW-DF2 that found a state over 0.1 eV lower (3% of a mean formation energy) in 6 of them, by at most 0.8 eV. The larger ones among them had had about 50 to 65 starts on PET-MAD, where later ones have 112."], "formation_energy_eV": {"reaction": "Rh(solid) + CH4(g) + H2O(g) → Rh(CO)* + 3 H2(g)", "rev-vdW-DF2": 1.02, "r²SCAN+rVV10": 1.13, "optB88-vdW": 0.97, "RPBE": 1.35, "range": "0.38 eV, 34% of their mean size (0.16 eV without RPBE)", "signs": "agree"}, "in_rev-vdW-DF2": {"bonded": "Rh to 5 Rh; C to 2 Rh", "bonds_to_the_slab_Å": {"Rh1–Rh(s)": [2.55, 2.55, 2.66, 2.68, 2.68], "C2–Rh(s)": [2.11, 2.11]}, "own_bonds_Å": {"Rh1–C2": 2.04, "C2–O3": 1.19}, "bader_charge_e": -0.22, "bader_charges_e": {"Rh1": 0.12, "C2": 0.7, "O3": -1.05}, "work_function_eV": {"clean": 5.15, "with_it": 5.49}, "d_band_centre_of_the_bonded_atoms_when_clean_eV": -1.76, "largest_move_of_a_slab_atom_Å": 0.09, "wavenumbers_cm-1": "112 113 126 165 178 247 304 368 1734", "poses_and_their_eV_above_it_on_the_structures_mesh": [["Rh to 5 Rh; C to 2 Rh", 0.0], ["Rh to 5 Rh; C to 1 Rh", 0.05], ["Rh to 5 Rh; C to 1 Rh", 0.08], ["Rh to 5 Rh", 0.14]], "structure_Å": "Rh1 0.00 0.00 0.75; C2 -1.15 -1.41 1.66; O3 -1.38 -1.69 2.80; Rh(s) 1.10 -0.83 -1.40; Rh(s) -1.03 0.91 -1.40; Rh(s) 1.42 1.74 -0.67; Rh(s) -2.45 -0.86 0.09; Rh(s) -0.35 -2.57 0.09"}, "run_times": ["a search for a fragment's poses with the learned potential PET-MAD (75 atoms): 352 s on 16 vCPUs (AMD EPYC).", "relaxations with a learned potential, and not DFT (75 atoms): 21 s on one shared H100.", "rev-vdW-DF2 relaxation of a slab, 6 runs (72 to 75 atoms): 34 to 177 s each on 16 vCPUs (AMD EPYC).", "rev-vdW-DF2 single point on a slab, with a search for lower electronic states, 4 runs (72 to 75 atoms): 25 to 469 s each on 16 vCPUs (AMD EPYC).", "r²SCAN+rVV10 single point on a slab, with a search for lower electronic states, 2 runs (72 to 75 atoms): 122 to 172 s each on 16 vCPUs (AMD EPYC).", "optB88-vdW single point on a slab, with a search for lower electronic states, 2 runs (72 to 75 atoms): 38 to 52 s each on 16 vCPUs (AMD EPYC).", "RPBE single point on a slab, with a search for lower electronic states, 2 runs (72 to 75 atoms): 29 to 68 s each on 16 vCPUs (AMD EPYC).", "rev-vdW-DF2 force constants of an adsorbate by finite differences in the DFT code (75 atoms): 293 s on 16 vCPUs (AMD EPYC)."]}